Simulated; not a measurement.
{"formula": "BaLa2Rh", "space_group": "R-3m", "property": "electric field gradients and quadrupole couplings", "method": {"name": "r²SCAN", "program": "dft", "known_error": "These runs use the DFT code's usual PAW data, as the ground state did."}, "notes": ["The gradients are for atoms at rest. Vzz is the tensor's principal value of largest size. A coupling is the size of eQVzz/h, for the isotope's tabulated quadrupole moment Q (Stone, IAEA, INDC(NDS)-0833, 2021).", "The gradients are those of the magnetic state, whose order, uneven filling of the orbitals or slight distortion can give a site a gradient or an asymmetry that the structure's symmetry forbids. Where it makes a site's atoms differ, the largest is given. An NQR line leaves out the hyperfine field of that order, which would split it."], "caution": "Some of these results are doubtful; see the notes after them.", "values": {"sites": {"Ba": {"Vzz_1e21_V_per_m2": -3.8, "asymmetry": 0.0, "isotope": "137Ba", "quadrupole_coupling_size_MHz": 21.7, "highest_NQR_line_MHz": 10.8}, "La": {"Vzz_1e21_V_per_m2": 3.0, "asymmetry": 0.0, "Vzz_axis": "along c", "isotope": "139La", "quadrupole_coupling_size_MHz": 15.0, "highest_NQR_line_MHz": 3.2}, "Rh": {"Vzz_1e21_V_per_m2": -2.38, "asymmetry": 0.0}}}, "structure": {"cell": {"a": 4.247, "c": 31.14}, "sites": [["Ba", "3a", 0, 0, 0], ["La", "6c", 0, 0, 0.215], ["Rh", "3b", 0, 0, 0.5]], "relaxed_in": "r²SCAN", "starting_structure": "a calculated one from the Alexandria database"}, "ground_state": {"method": "r²SCAN", "program": "dft", "energy_above_hull_meV_per_atom": null, "magnetic_order": "antiferromagnetic"}, "notes_on_the_results": {"notes": ["At Ba and Rh, a coarser mesh of k-points may change the gradient by up to a quarter, or by 0.04 × 10²¹ V/m² where it is small.", "The remaining notes are on the crystal's structure and ground state.", "DFT often gives a metal weak moments that the real one lacks, so this one's may not be real.", "We don't give the energy above the hull, which is in doubt."]}, "run_times": {"this_property": ["r²SCAN single point with electric field gradients (8 atoms, 1,323 k-points, spin-polarised): 4.7 min on 16 vCPUs (Intel Xeon).", "r²SCAN single point with electric field gradients on a coarser k-mesh as a check (8 atoms, 625 k-points, spin-polarised): 8.6 min on 4 vCPUs (Intel Xeon).", "Together these used 1.8 vCPU-hours."]}}